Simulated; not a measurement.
{"material": "amorphous As₄₀Te₄₅Se₁₅", "family": "infrared chalcogenide glasses", "design": {"base": "Te", "second": "Se", "second_percent": 15, "third": "As", "third_percent": 40, "fourth": null, "fourth_percent": 0}, "nominal_atomic_percent": {"As": 40.0, "Se": 15.0, "Te": 45.0}, "method": "One cell of this glass, which learned potentials quenched from the melt and DFT then relaxed. One cell's values scatter about the glass's. The melts were cooled under a load, which was chosen to bring six trial glasses near their measured densities. So fast a quench leaves more disorder than a real glass has, and the composition may really crystallise or unmix. VASP then calculated the cells in r²SCAN+rVV10 at one k-point, without spin. A cell counts as relaxed if no force is over 0.15 eV/Å. A learned potential proposes how the ions follow a strain or a field, and directions in which it slides are pinned. That can leave one cell's modulus a fifth too high. The moduli are Voigt's averages, an upper bound. Neighbours are counted within 0.4 Å of the sum of their covalent radii but not across four-membered rings, and their means are over the atoms. The mean bond length averages each kind of bond's median. The formation energy is from the elements' crystals and molecules, whose runs had their own cutoff and k-meshes, with no correction. The electrons' responses are plain r²SCAN's. The spectrum is of independent electrons on a finer mesh, with the empty bands raised by HSE06's shift. Tauc's line is fitted where α is 100,000 to 400,000 per cm. The index is at 1550 nm, from that spectrum alone. The index leaves out the defects' absorption, below the Tauc gap or under 0.25 eV in r²SCAN. A nearly gapless cell's index can be a fifth from the others'.", "check_against_measurements": {"summary": "Against measurements on chalcogenide films and glasses, this method's mean error, and its root-mean-square error in a change, were: density 3% low and 4% (32 cases, and 1 with no value); Young's modulus 14% low and 20% (32 cases); index 7% high and 11% (18 cases); dielectric constant κ 4% high and 24% (8 cases, and 2 with no value); Tauc gap 22% low and 29% (27 cases). Over amorphous materials of all sorts, they were 1% high and 2% for 50 bond lengths, and 1% high and 13% for 53 coordination numbers. Between like materials the Tauc gap did no better than predicting no change. There were too few cases to judge dielectric constant κ. No formation energy or thermal conductivity was compared.", "properties": {"density": {"bar": "met", "least_change_taken_as_resolved": "10%"}, "Young's modulus": {"bar": "missed, with an error in a change of 20%, against a bar of 13% and 44% for predicting no change", "least_change_taken_as_resolved": "22%"}, "refractive index": {"bar": "missed, with an error in a change of 11%, against a bar of 3.5% and 22% for predicting no change", "least_change_taken_as_resolved": "13%"}, "mean bond length": {"bar": "missed, with an error in a change of 2.7% among films, against a bar of 2% and 22% for predicting no change", "least_change_taken_as_resolved": "4%"}, "mean coordination number": {"bar": "missed, with an error in a change of 13% (15% among films), against a bar of 10% and 69% for predicting no change", "least_change_taken_as_resolved": "17%"}}, "failed": {"Tauc gap, between like materials": "an error in a change of 29%, against a bar of 9% and 24% for predicting no change"}}, "atoms_in_the_cell": {"As": 40, "Se": 15, "Te": 45}, "density_g_per_cm3": 5.214, "youngs_modulus_gpa": 22.603, "mean_coordination": 2.46, "mean_bond_length_angstrom": 2.605, "formation_energy_ev_per_atom": 0.08, "bulk_modulus_gpa": 17.344, "shear_modulus_gpa": 8.81, "failures": [], "structure_from_the_learned_potential": {"cubic_cell_side_angstrom": 14.575, "positions_angstrom": {"As": [[13.924, 7.746, 1.301], [14.203, 7.655, 12.013], [10.433, 7.481, 11.358], [8.252, 0.825, 14.389], [10.418, 10.863, 0.964], [13.159, 10.97, 2.887], [9.5, 4.203, 14.059], [9.992, 13.072, 2.014], [13.75, 10.084, 12.025], [10.984, 9.797, 3.122], [5.435, 3.753, 10.292], [9.893, 1.762, 11.313], [5.636, 0.606, 11.998], [1.565, 12.998, 1.662], [6.886, 12.114, 10.247], [10.358, 9.996, 11.843], [3.95, 10.317, 12.331], [13.565, 2.426, 2.792], [4.583, 6.077, 4.084], [2.908, 2.156, 12.945], [13.968, 10.357, 9.56], [8.068, 2.715, 12.691], [2.552, 6.229, 10.401], [0.819, 0.335, 4.574], [9.813, 2.32, 1.084], [5.852, 8.889, 2.464], [7.192, 1.285, 3.055], [1.618, 5.926, 6.38], [9.767, 6.536, 7.906], [4.453, 0.703, 14.208], [5.937, 3.596, 5.745], [1.079, 7.861, 14.042], [3.667, 9.997, 2.521], [14.113, 1.746, 8.075], [6.478, 9.521, 0.175], [12.656, 12.421, 9.767], [7.002, 14.012, 6.097], [2.748, 1.498, 10.12], [11.786, 1.178, 14.558], [1.399, 12.856, 7.305]], "Se": [[6.14, 6.052, 5.948], [11.638, 7.278, 9.288], [0.313, 9.319, 2.814], [13.309, 0.054, 3.374], [7.649, 3.477, 4.027], [12.758, 11.156, 0.452], [3.845, 3.813, 4.55], [12.122, 6.891, 12.971], [5.481, 0.598, 4.603], [3.766, 14.051, 10.952], [6.787, 13.115, 12.478], [2.488, 0.27, 2.814], [4.005, 5.075, 8.862], [2.893, 7.493, 5.017], [0.531, 2.753, 4.613]], "Te": [[10.101, 8.426, 6.129], [7.603, 7.622, 8.992], [1.435, 11.079, 5.352], [1.257, 7.52, 8.446], [4.212, 11.455, 4.64], [0.705, 14.153, 13.958], [1.378, 10.916, 13.209], [7.719, 10.027, 11.664], [13.848, 6.718, 5.24], [8.847, 13.46, 9.093], [7.442, 10.608, 3.606], [14.222, 4.337, 8.625], [4.508, 8.141, 13.675], [7.246, 9.918, 7.166], [0.252, 0.61, 10.321], [8.909, 6.861, 4.166], [3.225, 1.533, 7.396], [9.283, 0.456, 5.166], [11.296, 3.569, 3.684], [11.23, 7.235, 2.559], [7.384, 12.729, 1.739], [7.583, 5.516, 0.844], [0.819, 2.308, 0.001], [0.422, 5.608, 2.47], [10.263, 13.866, 13.469], [9.825, 3.527, 9.386], [4.49, 9.969, 7.685], [4.388, 4.366, 12.665], [1.763, 5.352, 14.524], [12.048, 2.73, 12.471], [3.957, 13.439, 7.428], [12.227, 4.576, 6.083], [11.47, 1.578, 7.953], [10.204, 12.483, 4.66], [0.714, 4.386, 11.162], [5.687, 2.518, 1.087], [13.14, 10.428, 6.224], [12.486, 12.942, 7.187], [1.757, 11.424, 9.471], [7.61, 5.254, 10.868], [10.592, 10.832, 9.397], [4.566, 8.769, 10.252], [3.912, 12.024, 0.798], [8.586, 7.981, 0.019], [6.893, 0.82, 8.356]]}}, "structure_relaxed_by_dft": {"cubic_cell_side_angstrom": 14.675, "positions_angstrom": {"As": [[14.105, 7.746, 1.206], [14.32, 7.458, 12.028], [10.475, 7.501, 11.537], [8.145, 0.862, 14.489], [10.313, 11.016, 0.905], [13.217, 11.154, 2.457], [9.56, 4.293, 14.205], [9.996, 13.224, 2.063], [14.056, 9.93, 11.894], [11.115, 9.96, 3.033], [5.437, 3.71, 10.396], [10.064, 1.794, 11.493], [5.698, 0.564, 12.165], [1.564, 13.159, 1.688], [6.893, 12.184, 10.427], [10.383, 10.061, 11.938], [4.054, 10.39, 12.436], [13.579, 2.319, 2.798], [4.426, 6.275, 4.017], [2.897, 2.138, 13.067], [14.13, 10.158, 9.418], [8.147, 2.859, 12.729], [2.547, 6.084, 10.511], [0.91, 0.485, 4.683], [9.697, 2.365, 1.116], [5.911, 9.08, 2.593], [7.205, 1.405, 3.148], [1.593, 5.919, 6.4], [9.933, 6.482, 7.964], [4.443, 0.675, 14.352], [5.999, 3.879, 5.772], [1.164, 7.78, 14.026], [3.645, 10.076, 2.449], [14.236, 1.544, 8.105], [6.604, 9.707, 0.287], [12.846, 12.246, 9.702], [7.035, 14.129, 6.176], [2.813, 1.523, 10.235], [11.732, 1.202, 0.147], [1.418, 13.072, 7.432]], "Se": [[6.134, 6.341, 5.775], [11.714, 7.231, 9.511], [0.302, 9.517, 2.568], [13.456, 0.016, 3.624], [7.585, 3.684, 3.948], [12.593, 11.167, 0.115], [3.852, 3.986, 4.66], [12.211, 6.987, 13.141], [5.518, 0.715, 4.747], [3.858, 14.149, 11.026], [6.838, 13.156, 12.651], [2.533, 0.305, 2.863], [4.071, 5.09, 8.931], [2.777, 7.636, 5.163], [0.479, 2.895, 4.509]], "Te": [[10.265, 8.49, 6.26], [7.569, 7.297, 8.863], [1.24, 11.86, 5.012], [1.176, 7.332, 8.584], [4.204, 11.421, 4.71], [0.519, 14.434, 14.265], [1.485, 11.063, 12.941], [7.74, 9.966, 11.596], [13.953, 6.736, 5.25], [8.871, 13.538, 9.27], [7.093, 11.053, 3.981], [14.331, 4.129, 8.641], [4.545, 8.344, 14.047], [7.292, 9.73, 7.098], [0.398, 0.433, 10.34], [9.086, 7.038, 4.184], [3.316, 1.609, 7.539], [9.356, 0.385, 5.329], [11.373, 3.581, 3.702], [11.37, 7.387, 2.585], [7.356, 13.103, 1.817], [7.741, 5.671, 0.952], [0.916, 2.484, 0.122], [0.497, 5.708, 2.525], [10.228, 14.047, 13.6], [10.152, 3.383, 9.394], [4.555, 9.934, 7.829], [4.388, 4.374, 12.748], [2.107, 5.441, 0.152], [12.217, 2.718, 12.735], [3.987, 13.591, 7.517], [12.286, 4.628, 6.071], [11.614, 1.307, 8.152], [10.192, 12.51, 4.655], [0.771, 4.181, 11.152], [5.615, 2.504, 1.184], [13.614, 10.453, 5.97], [12.639, 12.783, 7.12], [1.826, 11.208, 9.182], [7.614, 5.212, 10.969], [10.627, 10.829, 9.479], [4.468, 8.747, 10.384], [3.964, 12.221, 0.89], [8.69, 8.123, 0.042], [6.971, 0.789, 8.467]]}}, "run_times": ["melt and quench on a learned NEP in LAMMPS, and an anneal on PET-MAD-S 1.6, 6 runs (100 atoms): 1,208 to 1,276 s each on 4 vCPUs (AMD EPYC).", "r²SCAN+rVV10 relaxation in VASP, 6 runs (100 atoms): 1,112 to 1,908 s each on 16 vCPUs (AMD EPYC, Intel Xeon).", "r²SCAN response to a field in VASP, 3 runs (100 atoms): 2,595 to 9,670 s each on 16 vCPUs (AMD EPYC).", "r²SCAN+rVV10 force constants in VASP, 2 runs (100 atoms): 475 to 1,415 s each on 16 vCPUs (Intel Xeon).", "r²SCAN+rVV10 elastic constants in VASP, 6 runs (100 atoms): 1,015 to 1,928 s each on 16 vCPUs (AMD EPYC, Intel Xeon).", "HSE06 levels in VASP, 4 runs (100 atoms): 191 to 318 s each on 16 vCPUs (AMD EPYC).", "r²SCAN optical spectrum in VASP, 4 runs (100 atoms): 684 to 1,162 s each on 16 vCPUs (AMD EPYC).", "r²SCAN response to a field in VASP, with no result: 198 s on 16 vCPUs (AMD EPYC)."]}